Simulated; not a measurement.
{"film": "amorphous Ga–Zn oxide (Ga:Zn = 2:1)", "defect": "two H in an oxygen vacancy", "method": "Plane-wave PAW DFT in VASP 6.6.1, with the potentials In_d, Ga_d_GW, Zn, O and H, at 450 eV, in a periodic amorphous cell of about 72 metal atoms, made self-consistent at the one k-point (¼, ¼, ¼). Each run begins with a rough one in PBEsol, which in a charged cell gives a BRMIX warning, as it starts from neutral atoms. Every run is a single point at a structure that r²SCAN relaxed in our DFT code, in a cell that a learned potential had quenched. A defect's structure is a minimum from a search about one site. It needn't be the lowest there, nor its charge the stable one. The cell has one defect for about 100 O, and a uniform background cancels any charge. Its O are matched to the perfect film's by the least movement, which also names any vacant site, and a distance from the defect is from the nearest of that site and its H. r²SCAN and LAK are meta-GGAs, and HSE06 is a screened hybrid. A quadrupole coupling, as NMR sees it, is C_Q = eQV_zz/h, where V_zz is the largest principal value in size of the electric field gradient at the nucleus, with the atoms at rest and no spin. η is that tensor's asymmetry, from 0 to 1, and near 1 the sign of C_Q means little. Q is 2.85783 for ²H, −25.58 for ¹⁷O, 772 for ¹¹⁵In, 107 for ⁷¹Ga and 122 for ⁶⁷Zn, in mb (Pyykkö, Mol. Phys. 116, 1328, 2018), the last good to 8%. The cores are frozen, so their polarisation is left out. The atoms described are any H, any hydroxyl's O, the nearest metal to any H on metal and, where electrons are trapped, the nearby metal or pair of metals whose spheres gain most s electrons in r²SCAN. Beside an H, those must also match the metals that hold the electrons in our DFT code. If that leaves no O or no metal, the most changed one is added, which is that within 4 Å whose 1s level the defect moves most, up or down. In, Ga and Zn count as bonded to O within 2.65, 2.35 and 2.5 Å, and to H within 2.45, 2.2 and 2.25, and H to O within 1.3.", "film's_making": "The film is modelled by 8 cubic, periodic and stoichiometric cells of 168 atoms, with no surface and no hydrogen of their own. A learned potential cooled each from a melt, at 10 K/ps from 1,900 to 700 K, at no pressure. r²SCAN relaxed the cells to zero pressure, though a cube keeps a shear stress of about 1 GPa, and aged them: it put a vacancy (neutral, and +2) or a proton at each O, or a hydride beside each metal atom, relaxed, undid that and relaxed again, and kept any form that was over 0.04 eV lower with no O–O or metal–metal bond. A wider search can still find lower ones. A sputtered or ALD film isn't made so, and its structure may differ.", "known_errors": "Against PySCF's r²SCAN with all electrons in 11 small molecules, the gradients at In, Ga and Zn were on average 10 to 12% too small with the usual potentials, and 2 to 4% with semicore ones, which free the next s and p shells. With either they were about 4% too small at O, and 3% too large at H. In four cells of amorphous InGaZnO₄, semicore potentials raised In's by 10%, Ga's by 9% and Zn's by 4%. No value here is corrected for that. In five defects' cells with the usual potentials, a cutoff of 600 eV or four k-points moved an element's in r²SCAN by under 1% on average. No larger cell was tried, and no second code has repeated a film.", "lab_check": "Against seven measured couplings of Zn, Ga and O in crystalline oxides and hydroxides, r²SCAN's median miss was 20%, which misses our bar of 15%, LAK's 20% and HSE06's 18%. r²SCAN's were 20 to 26% too small at three Ga, 43% at the one Zn, and up to 17% too large at three O. With semicore potentials, which we tried afterwards, its median miss was 18%. We found none at In or H, or in a film.", "series": "Quadrupole couplings: pairs of H in oxygen vacancies in amorphous Ga–Zn oxide (Ga:Zn = 2:1)", "cell": {"name": "cell 6, site 79", "atoms_with_no_defect": "Ga48 Zn24 O96", "side_Å": 12.84, "film's_density_g/cm³": 5.08}, "charge": "0", "hydrogen_is": "two H on metals", "metals_about_the_vacant_site_in_the_perfect_film": "Ga3", "atoms_within_4_Å_of_the_defect_or_described_below,_by_their_numbers_in_this_cell,_xyz_in_Å": "the vacant site: 0.71 -0.66 -0.44; H 167: 0.00 0.00 0.00; H 168: 0.96 -1.50 -1.01; Ga 40: 2.44 -1.84 -0.94; Ga 24: 0.89 1.13 -0.85; Ga 35: -0.35 -0.99 1.37; O 101: 0.86 2.31 0.59; O 128: 1.29 -1.46 1.95; O 120: -0.97 -2.66 -2.29; O 157: 2.59 0.89 -1.44; O 136: -2.44 -0.09 -1.01; O 160: -0.90 0.46 2.45; O 79: -0.21 1.78 -2.14; Ga 38: -0.62 2.17 1.70; O 90: 2.83 -3.61 -1.31; O 105: 3.26 -1.47 -2.67; O 135: -1.59 -2.22 0.87; O 121: 3.58 -1.41 0.42; Ga 8: -1.90 1.06 -2.37; Zn 49: -2.29 -2.10 -1.00; O 161: -2.18 2.35 0.73; Ga 16: -3.19 0.87 0.37; Zn 68: -0.95 -1.65 -3.93; Ga 20: 2.55 -0.21 2.53; Ga 32: 3.29 0.30 -3.09; Ga 6: -0.60 -4.42 -2.52; Ga 42: 3.67 -3.31 -2.87; O 156: 0.33 -5.24 -1.21; O 154: 0.61 -0.87 -4.81; O 96: 1.56 1.07 3.43", "nuclei": [{"nucleus": "²H of atom 167", "is": "an H on metal", "neighbours_(and_how_many_O_each_metal_has)": "Ga at 1.67 Å (3 O), Ga at 1.73 Å (3 O); nearest O at 2.53 and 2.65 Å; H at 2.05 Å", "C_Q_MHz": {"r²SCAN": 0.094, "LAK": 0.097, "HSE06": 0.099}, "η": {"r²SCAN": 0.04, "LAK": 0.04, "HSE06": 0.04}}, {"nucleus": "²H of atom 168", "is": "an H on metal", "neighbours_(and_how_many_O_each_metal_has)": "Ga at 1.52 Å (3 O); nearest O at 2.58 and 2.83 Å; H at 2.05 Å", "C_Q_MHz": {"r²SCAN": 0.085, "LAK": 0.089, "HSE06": 0.085}, "η": {"r²SCAN": 0.04, "LAK": 0.03, "HSE06": 0.05}}, {"nucleus": "¹⁷O of atom 90", "is": "the most changed O within 4 Å", "neighbours_(and_how_many_O_each_metal_has)": "Ga at 1.80 Å (4 O), Ga at 1.85 Å (3 O), Zn at 1.91 Å (4 O)", "from_the_defect_Å": 2.83, "in_the_perfect_film": "Ga at 1.83 Å (4 O), Ga at 1.85 Å (4 O), Zn at 1.96 Å (4 O)", "moved_from_there_Å": 0.43, "in_the_perfect_film_in_r²SCAN": {"C_Q_MHz": 5.27, "η": 0.76}, "C_Q_MHz": {"r²SCAN": 4.53, "LAK": 4.13, "HSE06": 4.78}, "η": {"r²SCAN": 0.34, "LAK": 0.39, "HSE06": 0.31}}, {"nucleus": "⁷¹Ga of atom 24", "is": "the nearest metal to an H on metal", "neighbours": "O at 1.81, 1.82 and 1.86 Å; H at 1.67 Å; nearest metal Ga at 3.12 Å", "from_the_defect_Å": 1.67, "in_the_perfect_film": "O at 1.81, 1.81, 1.86 and 1.87 Å; nearest metal Ga at 3.05 Å", "moved_from_there_Å": 0.13, "in_the_perfect_film_in_r²SCAN": {"C_Q_MHz": -14.9, "η": 0.4}, "C_Q_MHz": {"r²SCAN": 20.6, "LAK": 20.8, "HSE06": 21.6}, "η": {"r²SCAN": 0.34, "LAK": 0.34, "HSE06": 0.34}}, {"nucleus": "⁷¹Ga of atom 40", "is": "the nearest metal to an H on metal", "neighbours": "O at 1.83, 1.85 and 1.95 Å; H at 1.52 Å; nearest metal Ga at 2.72 Å", "from_the_defect_Å": 1.52, "in_the_perfect_film": "O at 1.83, 1.85, 1.90 and 1.93 Å; nearest metal Ga at 2.77 Å", "moved_from_there_Å": 0.29, "in_the_perfect_film_in_r²SCAN": {"C_Q_MHz": 19.5, "η": 0.56}, "C_Q_MHz": {"r²SCAN": -34.5, "LAK": -34.3, "HSE06": -35.0}, "η": {"r²SCAN": 0.84, "LAK": 0.85, "HSE06": 0.84}}], "other_atoms_within_4_Å": {"columns": "the atom (and its neighbours), its distance from the defect in Å, C_Q in MHz in the perfect film in r²SCAN, the same here in r²SCAN, LAK and HSE06, and η here in r²SCAN", "rows": ["Ga 35 (3 O and 1 H, was 4 O) 1.73 -21.5 27.9 28.0 29.4 0.78", "O 101 (Ga3) 2.53 5.86 5.61 5.23 5.81 0.34", "O 128 (Ga2Zn) 2.58 5.51 5.37 5.10 5.49 0.51", "O 120 (GaZn2) 2.58 5.09 5.50 5.19 5.60 0.45", "O 157 (Ga2Zn) 2.64 4.33 -5.22 -4.96 -5.41 0.79", "O 136 (Ga2Zn) 2.65 4.98 5.40 5.05 5.56 0.16", "O 160 (Ga4, was Ga3) 2.65 5.14 4.11 3.96 4.22 0.43", "O 79 (Ga2Zn) 2.79 4.34 4.24 3.97 4.37 0.40", "Ga 38 (4 O) 2.82 6.7 5.3 5.3 5.5 0.95", "O 105 (Ga3) 2.84 5.56 5.38 4.98 5.58 0.82", "O 135 (Ga2Zn) 2.86 5.30 5.76 5.39 5.92 0.81", "O 121 (Ga2Zn) 2.99 3.60 4.69 4.44 4.85 0.54", "Ga 8 (4 O) 3.22 -11.4 -12.4 -12.3 -12.9 0.26", "Zn 49 (4 O) 3.26 12.1 13.6 13.8 14.1 0.20", "O 161 (Ga2Zn) 3.29 5.10 5.29 4.98 5.46 0.49", "Ga 16 (4 O) 3.33 18.3 17.4 17.5 18.2 0.54", "Zn 68 (4 O) 3.49 -15.9 -15.6 -15.7 -16.1 0.39", "Ga 20 (4 O) 3.52 29.9 29.5 29.6 30.6 0.38", "Ga 32 (4 O) 3.60 18.6 20.8 20.7 21.3 0.48", "Ga 6 (4 O) 3.64 20.8 20.1 20.2 21.0 0.91", "Ga 42 (4 O) 3.75 24.1 24.8 24.7 25.4 0.85", "O 156 (GaZn2) 3.79 5.71 5.70 5.25 5.89 0.62", "O 154 (Ga2Zn) 3.86 5.28 5.17 4.77 5.37 0.41", "O 96 (Ga2Zn) 3.92 4.40 4.31 4.17 4.41 0.69"]}, "run_times": ["r²SCAN ground state, with core levels and field gradients, in VASP, 2 runs (168 to 169 atoms): 411 to 554 s each on 16 vCPUs (AMD EPYC, Intel Xeon).", "LAK ground state, with core levels and field gradients, in VASP (169 atoms): 599 s on 16 vCPUs (Intel Xeon).", "HSE06 ground state, with core levels and field gradients, in VASP (169 atoms): 4,094 s on 16 vCPUs (AMD EPYC)."]}